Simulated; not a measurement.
{"formula": "Fe2ZrGe", "space_group": "Fm-3m", "property": "magnetocrystalline anisotropy and orbital moments", "method": {"name": "r²SCAN with spin–orbit coupling, in the projected form, by second variation, summed by tetrahedra", "program": "dft", "known_error": "On 20 ferromagnetic metals in our tests, given their measured structures and orders, it had the measured easy direction for 16 and the anisotropy constant within a factor of two for 10, but another order can reverse its sign. r²SCAN has no unique form for spins that can tilt. On 60 random magnets with small cells, in the DFT code but with smearing, older PAW data and coarser k-meshes, the spin–orbit part in its multicollinear form, which we trust less, differed from the projected form's by a median of 21%, and had the other sign for 6. In the projected form, second variation came within 10% of self-consistent runs for 56 of the 58 of those that had both."}, "notes": ["The anisotropy is for 0 K, and includes the dipolar energy. We haven't tested the orbital moments against measurements.", "The remaining notes are on the crystal's structure and ground state.", "r²SCAN can give a metal moments that are too large, or that the real one lacks, and can choose the wrong order."], "caution": "The crystal's structure or ground state is in some doubt; see the notes after the results.", "structure": {"cell": {"a": 6.095}, "sites": [["Fe", "8c", 0.25, 0.25, 0.25], ["Zr", "4a", 0, 0, 0], ["Ge", "4b", 0.5, 0.5, 0.5]], "relaxed_in": "r²SCAN", "starting_structure": "a calculated one from the Alexandria database"}, "values": {"anisotropy_constant_MJ_per_m3": 0.6, "anisotropy_energy_meV_per_magnetic_atom": 0.11, "easy_axis": "c", "direction_is_clear_of_the_k_point_error": true, "orbital_moments_μB": {"spins along c": {"Fe": 0.06}, "spins along a": {"Fe": 0.054}}}, "ground_state": {"method": "r²SCAN", "program": "dft", "energy_above_hull_meV_per_atom": 348, "magnetic_order": "antiferromagnetic"}, "notes_on_the_results": {"notes": ["In the calculated order, spins are opposed in 1/3 of the Fe–Fe pairs at 3.05 Å and in 2/3 at 4.31 Å. The real crystal's pattern can be another.", "Spin–orbit coupling is added to the collinear state by second variation. In r²SCAN the spin moments within atomic spheres are Fe ±2.01 μB.", "The easy axis is c. Spins at right angles to it, along a, cost 0.106 meV per magnetic atom more, so K = 0.60 MJ/m³, to within about 0.08 from the k-points and how they are summed. The order has less symmetry than the crystal, and this is for the domain whose spins are reversed by the shortest step along [011] and kept by that along [110].", "In meV per magnetic atom, the energy along a less that along c is made of +0.122 from spin–orbit coupling in second variation with smearing, +0.027 from removing the smearing and −0.043 from the dipolar fields between the atoms (without a sample's shape). Half the change in each element's spin–orbit energy is Fe +0.020, Zr +0.092, Ge +0.020. That splits what two elements cause together equally between them, and would add up to the first part if second order were exact.", "Orbital moments are means over a site's atoms, projected on orthogonalised (Löwdin) atomic orbitals, in second variation, and positive where parallel to the atom's spin.", "The dipolar part is summed over the spin density of the run without spin–orbit coupling. It leaves out each atom's field on itself, taking an atom to be all the points that lie nearest to it. With touching spheres as the atoms, it would be −0.040 meV per magnetic atom, in place of −0.043.", "In its projected form, r²SCAN sees the spin density only along the direction that is being tested, so a tilt of the spins away from that direction has no exchange field.", "The finest k-mesh has 11,664 points. The directions' energies are summed on it by tetrahedra, which have no smearing but converge more slowly with the k-mesh. The density, the spin and orbital moments and the elements' shares have a Gaussian smearing of 0.1 eV. The PAW data and the cutoff, of 561 eV, are the defaults of the DFT code.", "The remaining notes are on the crystal's structure and ground state.", "In its magnetic order, a distortion strains the crystal by up to 1.4%, which is averaged out in the structure that is given."]}, "run_times": {"this_property": ["r²SCAN single point (8 atoms, 432 k-points, spin-polarised): 24 s on 4 vCPUs (Intel Xeon).", "NumPy and SciPy, dipolar sum over the spin density: 5 s on 4 vCPUs (Intel Xeon).", "r²SCAN single point with force-theorem magnetic anisotropy, continued from the converged state, 2 runs (8 atoms, 432 k-points, spin-polarised): 2.8 min (3,456-point k-mesh for the non-self-consistent bands) and 6.4 min (11,664-point k-mesh for the non-self-consistent bands) on 4 vCPUs (Intel Xeon).", "Together these used 39 vCPU-minutes."]}}